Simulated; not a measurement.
{"fragment": "Al(C2H5)3", "formula": "AlC6H15", "covered_by": "Al*, 16 in the cell, or 15.8 a nm²", "face": "RhAl(110)", "about": "Part of a network of reactions for the thermal atomic layer deposition of RhAl on itself. The slab was cut from the crystal at rev-vdW-DF2's lattice (a = 2.990 Å), and is 6.4 Å thick, with its lowest 50% of atoms held and Al and Rh outermost. In rev-vdW-DF2 it had the lowest surface energy of 8 endings of 5 low-index faces that aren't polar, each in its smallest cell, at chemical potentials midway between those of the film's equilibria with its two neighbouring solids. In rev-vdW-DF2's tests of this slab with Cl, CO and an adatom, a finer k-mesh than the energies' moved an energy of adsorption by up to 0.04 eV (2.3%), a wider cell (where the site was the same) by 0.009 eV (0.5%), and more held layers by 0.06 eV (3.7%), where the percentages are of those energies' mean size.", "method": "Plane-wave PAW DFT in our DFT code. rev-vdW-DF2 made the structures and vibrations, from starts that learned potentials proposed, and r²SCAN+rVV10, optB88-vdW and RPBE are single points on those structures. optB88-vdW is close kin to rev-vdW-DF2, so their agreement shows little. RPBE has no dispersion, so it binds large fragments too weakly, to the slab and to each other. A star marks what is adsorbed. Energies are electronic, with no zero-point energy unless they say so. PET-MAD ran with D3 dispersion. The slab is Al32Rh32, with its lowest 32 atoms held, in a cell of 1.01 nm² by 27.5 Å, with a dipole correction. Its k-mesh is 2×2 shifted for structures and 3×3 for energies, which are extrapolated from a Gaussian smearing of 0.2 eV. Each energy had a search for lower electronic states. rev-vdW-DF2's also tested for a magnet, and the other methods have spin only where it found one. In a bond or a structure the slab's atoms are marked (s) and the layer's (l), and z is from the slab's highest atom under the layer alone. Atoms count as bonded within 1.22 times the sum of their covalent radii plus 0.1 Å, and hollows of different stacking aren't told apart. Wavenumbers are with the slab held still, so by the reduced mass the stretch of a bond to one of its atoms is too low, by up to about half where that atom is much the lighter. The layer is held still too, so the stretch of a heavy atom's bond to one of its light atoms can be several times too low. The layer serves as the surface. Its atoms stay near their places in the lowest arrangement found in which all touch the slab, and none of the slab's moves by over about 1.8 Å. Each energy is taken against that layer alone. Whatever the equation names is added to the whole layer. Whether such a layer would form, or last at a process's temperature, isn't tested here.", "the_layer_alone_in_rev-vdW-DF2": {"copies_by_their_bonds": {"Al to 1 Al and 1 Rh": 4, "Al to 1 Al and 2 Rh": 4, "Al to 2 Al and 1 Rh": 4, "Al to 2 Al": 2, "Al to 2 Al and 2 Rh": 2}, "contacts_of_bonding_length_between_copies": {"Al–Al": 48}}, "known_errors": ["Against 9 binding energies of H, O and small molecules on Ru, Rh and Ir, derived from measurements, the mean absolute error was 0.33 eV (29% of the mean size) in rev-vdW-DF2, 0.49 (43%) in r²SCAN+rVV10, 0.33 (29%) in optB88-vdW and 0.29 (25%) in RPBE. In rev-vdW-DF2, all of them were too strong. RPBE's error is mostly that of NH₃ and two alkanes, which it binds too weakly or not at all. In rev-vdW-DF2, 7 differences between them of over 0.2 eV (0.61 on average) were 25% off, and 100% had the right sign. So rev-vdW-DF2 missed our pass mark (0.2 eV and 25%, with differences under 50% off and 85% right in sign). Trends between faces are barely tested. No measured case had a halogen, a precursor or a large ligand, or was on Mo or a compound.", "In all 26 whole reactions that were checked against tabulated enthalpies (of metal halides, carbonyls and RuO₄), all four methods put the way from the gaseous precursor to the film too far uphill, by a mean 1.6 to 1.9 eV a molecule (47% to 57% of the mean size). Their spread doesn't show this error, and how it's shared among the steps is unknown.", "That check is of clean faces. Among spectators only two values were checked, water's binding among O on Ru and CO's barrier to burning among O on Rh (with 0.44 of a layer, against the measured 0.5), and the mean absolute error was 0.18 eV (20% of the mean size) in rev-vdW-DF2, 0.33 (37%) in r²SCAN+rVV10, 0.18 (21%) in optB88-vdW and 0.27 (30%) in RPBE. These are too few for a pass.", "A lower arrangement may exist. A fragment that is no step's reactant has seldom had such a start.", "Of 161 random states and tops on covered faces, a search twice as long from another seed found one lower by over 0.1 eV for 29 (18%), by 1.12 eV at most, and only a higher one for 25. It found one for 1 of the 2 that had none.", "In 14 random cases with no spin in the narrower cells, VASP's r²SCAN+rVV10 gave the saddles' heights over their two ends within 0.008 eV of this program's on average (1.0% of their mean size), and 0.04 eV at worst."], "search": "The learned potential PET-MAD relaxed 112 starts, and then 96 changes to the lowest. The starts brought the free molecule down onto the layer, and as that could bond its centre to the surface, 72 more were docked. Another learned potential relaxed the lowest again, with more starts. DFT relaxed 5 of the proposed structures.", "reaction": "Al(C2H5)3(g) → Al(C2H5)3*", "its_energy_eV": {"covered": {"rev-vdW-DF2": -1.38, "r²SCAN+rVV10": -1.39, "optB88-vdW": -1.47, "RPBE": -0.15, "range": "1.32 eV, 120% of their mean size (0.09 eV without RPBE)", "signs": "agree"}, "clean": {"rev-vdW-DF2": -1.74, "r²SCAN+rVV10": -1.99, "optB88-vdW": -1.72, "RPBE": -0.16}}, "rise_from_the_clean_face_eV": {"rev-vdW-DF2": 0.36, "r²SCAN+rVV10": 0.59, "optB88-vdW": 0.25, "RPBE": 0.01, "range": "0.58 eV, 192% of their mean size (0.34 eV without RPBE)", "signs": "too near zero to tell"}, "in_rev-vdW-DF2": {"bonded": "Al to 2 Al; C to 1 Al", "bonded_on_the_clean_face": "Al to 1 Al and 2 Rh; C to 1 Rh", "bonds_to_the_slab_Å": {"Al1–Al(l)": [2.75, 2.77], "C2–Al(l)": [2.1]}, "own_bonds_Å": {"Al1–C2": 2.39, "C2–C5": 1.54, "Al1–C9": 1.99, "C9–C12": 1.54, "Al1–C16": 2.0, "C16–C19": 1.54}, "bader_charge_e": "not given, as its basins were doubtful", "work_function_eV": {"the_layer_alone": 4.21, "with_it": 4.05}, "structure_Å": "Al1 0.00 0.00 4.68; C2 -0.95 2.13 5.22; H3 -0.93 1.35 6.01; H4 -2.02 2.41 5.26; C5 -0.07 3.30 5.69; H6 -0.27 4.21 5.10; H7 -0.26 3.55 6.74; H8 1.00 3.07 5.59; C9 1.78 0.21 5.56; H10 2.38 -0.68 5.30; H11 2.34 1.07 5.15; C12 1.68 0.32 7.09; H13 2.67 0.37 7.57; H14 1.15 -0.54 7.53; H15 1.13 1.23 7.40; C16 -1.25 -1.24 5.63; H17 -2.20 -1.37 5.08; H18 -1.52 -0.77 6.59; C19 -0.61 -2.62 5.91; H20 -0.36 -3.15 4.97; H21 -1.29 -3.28 6.47; H22 0.32 -2.53 6.48; Al(l) -0.14 -0.25 1.95; Al(l) -0.99 2.07 3.13"}, "doubts": ["Some of these results are doubtful; see the notes after them."], "notes_on_the_results": {"doubts": ["Al(C2H5)3* moves an atom of the slab or the layer by 0.76 Å, so it doesn't simply lie on the face as that was cut."]}, "run_times": ["a search for a fragment's layers with the learned potential PET-MAD (84 atoms): 952 s on 16 vCPUs (AMD EPYC).", "anneals by molecular dynamics, and relaxations with a learned potential, and not DFT (80 atoms): 127 s on one shared H100.", "relaxations with a learned potential, and not DFT, 2 runs (80 to 102 atoms): 1 to 70 s each on one shared H100.", "rev-vdW-DF2 relaxation of a slab in our DFT code, 8 runs (80 to 102 atoms): 39 to 418 s each on 16 vCPUs (AMD EPYC, Intel Xeon).", "rev-vdW-DF2 single point on a slab in our DFT code, with a search for lower electronic states, 5 runs (80 to 102 atoms): 32 to 653 s each on 16 vCPUs (AMD EPYC, Intel Xeon).", "a search for a fragment's poses with the learned potential PET-MAD (102 atoms): 1,094 s on 16 vCPUs (AMD EPYC).", "r²SCAN+rVV10 single point on a slab in our DFT code, with a search for lower electronic states, 2 runs (80 to 102 atoms): 119 to 458 s each on 16 vCPUs (AMD EPYC, Intel Xeon).", "optB88-vdW single point on a slab in our DFT code, with a search for lower electronic states, 2 runs (80 to 102 atoms): 40 to 44 s each on 16 vCPUs (AMD EPYC).", "RPBE single point on a slab in our DFT code, with a search for lower electronic states, 2 runs (80 to 102 atoms): 46 to 55 s each on 16 vCPUs (Intel Xeon).", "rev-vdW-DF2 force constants of an adsorbate by finite differences in our DFT code, 4 runs (102 atoms): 406 to 1,191 s each on 16 vCPUs (AMD EPYC, Intel Xeon)."]}